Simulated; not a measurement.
{"formula": "Sc3HfAl8", "space_group": "R3m", "property": "relaxed structure and formation energy", "method": {"name": "r²SCAN", "program": "dft", "known_error": "On alloys and other crystals with few anions or none in our tests, it missed measured formation enthalpies by 0.05 eV per atom and volumes by 1.5% on average. Its competing phases and elements may have used any of our builds. Put on one zero, their energies agreed within 0.13 meV per atom in nine of ten, but about one magnetic run in fifty ended in another state."}, "notes": ["A learned potential took the relaxation's first steps, and DFT finished it. No distortion of lower symmetry was looked for, except any that an order of spins or orbitals brings, so the crystal may be unstable against one.", "The values with spin–orbit coupling rest on a further run, with no atom moved. All the others leave it out.", "The hull is built from a list of measured and predicted phases of these elements, in the same method. Most of those were relaxed by a learned potential and then loosely by DFT, which in a few left the potential's cell as it was.", "In our tests the cohesive energies of 22 transition metals missed by 0.4 eV per atom on average, and a compound carries its elements' errors in proportion.", "The states at the Fermi level are averaged over about 0.1 eV.", "A label such as Sc1 counts that element's sites, in the structure's order.", "The formation energy is relative to hcp Sc (ferromagnetic in r²SCAN, unlike the real metal; the moments lower that metal by about 40 meV per Sc atom), hcp Hf and fcc Al.", "Our list of phases has no other structure of this formula, so none was compared."], "values": {"formation_energy_eV_per_atom": -0.523, "energy_above_hull_meV_per_atom": 2, "cohesive_energy_eV_per_atom": 4.46, "band_gap_eV": 0.0, "states_at_fermi_level_per_eV_per_atom": 0.39, "unenhanced_sommerfeld_coefficient_mJ_per_K2_per_mol_of_atoms": 0.92, "density_g_per_cm3": 4.13, "volume_Å3_per_atom": 17.72, "magnetic_order": "none", "formation_energy_with_spin_orbit_eV_per_atom": -0.523, "band_gap_with_spin_orbit_eV": 0.0, "states_at_fermi_level_with_spin_orbit_per_eV_per_atom": 0.39, "dimensions_of_bonding": 3, "is_polar": true, "nearest_neighbours_Å": {"Al–Al": 2.64, "Sc–Al": 3.09, "Hf–Al": 3.1}, "neighbours": {"Sc1": "12 Al (3 at 3.09, 6 at 3.11 and 3 at 3.12 Å), 3 Hf at 3.25 Å and 1 Sc at 3.26 Å", "Sc2": "12 Al (3 at 3.12, 6 at 3.13 and 3 at 3.14 Å) and 4 Sc at 3.26 Å", "Sc3": "12 Al (9 at 3.12 and 3 at 3.15 Å), 1 Hf at 3.24 Å and 3 Sc at 3.26 Å", "Hf": "12 Al (3 at 3.10, 6 at 3.11 and 3 at 3.12 Å) and 4 Sc (1 at 3.24 and 3 at 3.25 Å)", "Al1": "6 Al at 2.64 Å, 3 Sc at 3.12 Å and 3 Hf at 3.12 Å [icosahedron]", "Al2": "6 Al (3 at 2.67 and 3 at 2.68 Å) and 6 Sc at 3.12 Å [icosahedron]", "Al3": "6 Al (1 at 2.64, 2 at 2.65 and 3 at 2.67 Å), 1 Hf at 3.10 Å and 5 Sc (2 at 3.11, 2 at 3.13 and 1 at 3.15 Å) [icosahedron]", "Al4": "6 Al (1 at 2.64, 4 at 2.66 and 1 at 2.68 Å), 4 Sc (1 at 3.09, 2 at 3.12 and 1 at 3.14 Å) and 2 Hf at 3.11 Å [icosahedron]"}, "lowest_mixture_of_other_formulas": [{"formula": "ScAl2", "space_group": "Fd-3m", "share_of_atoms": 0.75, "formation_energy_eV_per_atom": -0.53, "structure_is_from": "the Materials Project"}, {"formula": "HfAl2", "space_group": "P6_3/mmc", "share_of_atoms": 0.25, "formation_energy_eV_per_atom": -0.512, "structure_is_from": "the Materials Project"}], "energy_above_that_mixture_meV_per_atom": 2}, "structure": {"cell": {"a": 5.316, "c": 26.062}, "sites": [["Sc", "3a", 0, 0, 0], ["Sc", "3a", 0, 0, 0.125], ["Sc", "3a", 0, 0, 0.5007], ["Hf", "3a", 0, 0, 0.6252], ["Al", "3a", 0, 0, 0.3127], ["Al", "3a", 0, 0, 0.8127], ["Al", "9b", 0.1671, 0.8329, 0.3953], ["Al", "9b", 0.1665, 0.8335, 0.8969]], "relaxed_in": "r²SCAN", "before_relaxation": {"source": "a calculated one from the Alexandria database", "space_group": "R3m", "cell": {"a": 5.332, "c": 26.168}, "sites": [["Sc", "3a", 0, 0, 0], ["Sc", "3a", 0, 0, 0.1251], ["Sc", "3a", 0, 0, 0.5006], ["Hf", "3a", 0, 0, 0.6253], ["Al", "3a", 0, 0, 0.3127], ["Al", "3a", 0, 0, 0.8127], ["Al", "9b", 0.167, 0.833, 0.3953], ["Al", "9b", 0.1665, 0.8335, 0.8968]]}}, "notes_on_the_results": {"notes": ["The relaxed crystal is itself among the listed phases, one from Alexandria.", "No lower state came from starting with parallel or opposed spins."]}, "run_times": {"relaxation_and_ground_state": ["The learned potential PET-MAD, first guess at the structure, which DFT may not use (12 atoms): 14 s on 4 vCPUs (AMD EPYC).", "r²SCAN single point, 9 runs (12 atoms): from 13 s (49 k-points, spin-polarised) to 31 s (196 k-points, spin-polarised, light settings) on 4 vCPUs (AMD EPYC), summing to 3.6 min.", "r²SCAN single point, 2 runs (24 atoms, 98 k-points, spin-polarised, light settings): 16 to 20 s each on 16 vCPUs (AMD EPYC).", "r²SCAN relaxation (12 atoms, 196 k-points, 5 steps): 10 s on 16 vCPUs (AMD EPYC).", "r²SCAN single point with band energies (12 atoms, 256 k-points, bands at 150 k-points): 14 s on 16 vCPUs (AMD EPYC).", "r²SCAN single point with density of states (12 atoms, 108 k-points, 864-point k-mesh for the density of states): 11 s on 16 vCPUs (AMD EPYC).", "r²SCAN+SOC single point with density of states (12 atoms, 108 k-points, 864-point k-mesh for the density of states): 31 s on 16 vCPUs (AMD EPYC).", "Together these used 42 vCPU-minutes."]}}